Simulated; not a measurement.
{"material": "amorphous SiO₂/largely crystalline HfO₂ with an oxide layer of 50% P and 50% W", "family": "dipole layers between amorphous silica and largely crystalline hafnia", "design": {"dopant": "W", "codopant": "P", "share": 50}, "added_cations_1e14_per_cm2": {"P": 3.63, "W": 3.63}, "method": "Learned potentials made this structure. NEP89 quenched the two films, and PET-MAD relaxed them, and then, with every mass set to 25 u, melted the middle of the stack at 5000 K, held it at 3200 K for 4.5 ps, cooled it to 1400 K in 9 ps and then to 100 K, and relaxed it. r²SCAN at 500 eV (PAW, Γ point, dipole correction) then relaxed it for up to 12 steps, towards 0.12 eV/Å. Atoms tagged 0 stayed where the potentials put them, and those tagged 2 moved as one body. The undoped stacks' and crystalline oxides' values were calculated beforehand in the DFT code, with the same PAW files. A threshold shift is the vacuum step of a blank, which is the same stack with a layer of HfO₂, less this stack's. In trials with P alone, no chain of bonds joined the silica to the hafnia in 3 of 16 cells. The shift of such a cell is that of two separate faces with the oxide between them, and not of a bonded gate stack.", "check_against_measurements": "This method missed its check: for six elements, differences between mean shifts were 0.32 V off, where 0.25 was allowed and predicting no change gives 0.44. That supports a large change's direction, and not its size. The other quantities are unchecked. No measured shift was compared for P. No measured shift was compared for W.", "limits": "There is no silicon channel, gate metal or fixed charge, and the layer was put at the interface by hand. The potentials have no explicit long-range electrostatics. PET-MAD's energies favour large dipoles more than r²SCAN's do, so it probably exaggerates differences between layers. The slab's free faces can set its gap. The melt's height is fixed by an assumed volume for each oxide, which the added thickness mostly repeats.", "note": "This is one small glass. Its step scatters from glass to glass by 0.6 to 1.2 V, depending on the layer, so only the mean of many is a prediction. A state's shares are as the DFT code divides it among the atoms, and another division would give other shares.", "zero_of_the_shifts": "The blank only adds HfO₂ to HfO₂, which should shift nothing, yet its vacuum step lies 0.26 ± 0.05 V from that of the stack with no layer, for an unknown cause. So the zero of these shifts is unsure by about that much, and those from the blank were mostly more negative than the measured ones.", "threshold_shift_of_all_cells_V": {"mean": -0.335, "standard_error": 0.097, "cells": 124, "mean_from_the_stack_with_no_layer": -0.058}, "r2SCAN": {"vacuum_step_hafnia_less_silica_eV": -1.717, "slab_gap_eV": 2.592, "highest_filled_state_shares": {"O": 0.94, "Si": 0.0, "Hf": 0.06, "P": 0.0, "W": 0.0}, "lowest_empty_state_shares": {"O": 0.39, "Si": 0.01, "Hf": 0.01, "P": 0.01, "W": 0.58}, "threshold_shift_V": -0.179, "largest_force_left_eV_per_angstrom": 0.086, "dopants": {"P": {"effective_coordination_number": 3.94, "oxygen_bond_angstrom": 1.536, "share_of_its_oxygens_on_Si": 0.13, "share_of_its_oxygens_on_Hf": 0.53}, "W": {"effective_coordination_number": 4.98, "oxygen_bond_angstrom": 1.857, "share_of_its_oxygens_on_Si": 0.17, "share_of_its_oxygens_on_Hf": 0.44}}, "Si_O_Si_bridges": 44, "oxygens_on_one_Si": 8, "O_O_bonds": 0}, "structure_from_the_learned_potentials": {"cell_angstrom": [10.5, 10.5, 31.0], "elements": "O O O O Si Si O Si Si Si Si O O Si O O O O Si O O O Si O O O Si Si O Si Si Si Si O O O O Si O O O Si O Si O O O O Si O O O O O O Si Si O Si O O O O O Si O O O O Si O O Hf O O O O O O O O O O O O O O Hf O Hf O Hf O O Hf O O O O O Hf Hf O Hf O O O O O Hf O Hf Hf Hf O Hf O Hf O Hf O O O O O O Hf Hf Hf O Hf O O O Hf Hf Hf O O O O Hf Hf O O O P O W W O O P O P O O O O O O W W O O O O O O O O P O O", "tags": "111001101011111101001001001001000101011101111011100000110100111010100101112111121122211222112212121121212222222112221212121211122212112121121112111111111111111111111111111111", "positions_angstrom": [[1.708, 3.717, 11.247], [0.65, 4.25, 16.463], [0.24, 10.055, 12.223], [1.158, 9.436, 7.536], [10.282, 9.322, 8.342], [7.56, 6.966, 12.348], [2.055, 2.027, 15.752], [3.871, 9.848, 6.85], [1.223, 3.569, 12.811], [7.702, 5.45, 6.802], [3.533, 0.352, 9.707], [3.881, 6.823, 11.027], [1.224, 6.274, 10.93], [9.268, 9.535, 12.687], [4.916, 9.178, 13.2], [10.123, 3.828, 12.707], [6.388, 6.367, 6.602], [9.557, 9.151, 14.26], [8.786, 3.986, 9.195], [4.925, 8.612, 6.68], [10.29, 4.52, 9.495], [4.45, 1.598, 9.172], [5.206, 7.167, 7.363], [8.306, 0.32, 12.725], [5.641, 7.363, 8.928], [8.546, 9.056, 5.762], [5.466, 8.079, 14.256], [4.771, 2.083, 7.658], [7.656, 3.997, 6.067], [1.218, 4.842, 10.172], [1.164, 9.407, 5.924], [3.706, 4.853, 8.258], [9.131, 0.048, 6.165], [4.846, 4.991, 9.466], [3.899, 6.18, 7.323], [8.223, 3.662, 10.694], [9.299, 10.493, 7.795], [8.583, 3.983, 12.277], [5.9, 1.161, 12.57], [6.873, 7.504, 13.707], [9.624, 7.906, 7.882], [1.1, 9.889, 10.862], [4.512, 6.869, 14.588], [7.262, 1.378, 13.386], [4.271, 10.389, 11.059], [0.422, 7.996, 5.516], [1.971, 0.611, 10.211], [6.472, 6.622, 11.195], [5.213, 6.433, 10.191], [3.931, 3.467, 7.426], [6.352, 2.299, 7.526], [4.395, 0.877, 6.615], [0.125, 0.099, 5.458], [2.744, 9.601, 5.665], [6.94, 0.941, 14.949], [2.232, 1.174, 14.362], [9.46, 7.758, 6.246], [2.157, 8.707, 10.993], [7.792, 2.586, 6.872], [8.871, 6.288, 6.026], [8.264, 5.538, 12.619], [7.746, 2.907, 13.18], [8.632, 8.196, 12.003], [8.246, 1.367, 5.883], [4.653, 0.148, 12.599], [8.867, 2.793, 8.084], [1.349, 1.999, 13.294], [2.251, 5.004, 8.957], [7.91, 5.144, 8.407], [2.396, 7.218, 11.557], [3.472, 9.816, 8.438], [10.388, 9.452, 9.901], [1.728, 2.319, 20.358], [2.035, 10.164, 15.046], [1.47, 9.492, 25.539], [3.473, 5.356, 16.631], [0.886, 0.412, 20.432], [9.68, 5.626, 19.866], [5.671, 6.14, 21.081], [6.712, 5.993, 25.541], [5.774, 0.692, 19.632], [0.528, 2.458, 22.004], [1.784, 7.741, 23.722], [9.528, 9.496, 25.489], [9.524, 6.001, 25.496], [4.833, 0.564, 17.266], [3.212, 5.927, 21.877], [5.565, 0.744, 25.11], [4.315, 4.251, 23.529], [8.157, 5.997, 24.02], [7.653, 3.824, 19.039], [4.429, 7.686, 21.403], [4.314, 0.744, 23.524], [7.04, 4.246, 23.726], [8.063, 5.903, 18.761], [7.039, 0.745, 23.725], [8.024, 7.687, 19.778], [4.27, 6.004, 25.487], [8.369, 5.853, 21.979], [2.046, 4.542, 13.803], [5.569, 4.245, 25.113], [4.723, 1.025, 21.5], [7.039, 7.746, 23.728], [4.711, 4.453, 21.426], [1.788, 0.744, 23.722], [9.567, 0.745, 23.535], [9.526, 2.495, 25.49], [6.713, 9.496, 25.542], [1.785, 4.248, 23.716], [2.902, 9.493, 24.006], [4.272, 9.496, 25.479], [9.625, 1.046, 21.442], [2.134, 9.388, 19.838], [0.322, 0.743, 25.116], [9.566, 4.248, 23.536], [5.564, 7.745, 25.114], [10.17, 0.904, 15.341], [0.323, 4.244, 25.117], [8.363, 0.734, 19.776], [0.32, 7.742, 25.12], [3.117, 9.527, 21.685], [1.469, 5.99, 25.54], [8.658, 9.493, 21.716], [1.469, 2.497, 25.533], [7.313, 1.402, 17.523], [3.194, 2.394, 21.784], [9.922, 4.24, 21.502], [2.905, 5.995, 24.008], [8.155, 9.495, 24.018], [4.272, 2.496, 25.478], [1.507, 6.198, 20.154], [6.713, 2.495, 25.537], [5.695, 2.675, 21.543], [4.216, 9.328, 19.018], [8.157, 2.495, 24.016], [9.466, 7.423, 21.402], [2.904, 2.497, 24.004], [9.896, 2.706, 19.849], [8.469, 2.603, 21.96], [9.567, 7.742, 23.536], [0.467, 6.12, 21.91], [2.592, 6.254, 14.788], [7.252, 9.551, 20.093], [4.314, 7.744, 23.526], [3.598, 0.923, 13.562], [6.768, 9.406, 18.056], [4.564, 0.271, 18.75], [1.123, 6.107, 18.084], [4.715, 4.781, 17.762], [6.629, 10.403, 16.553], [1.685, 2.682, 18.261], [3.053, 7.474, 19.915], [1.853, 9.297, 16.341], [0.568, 8.132, 20.196], [9.737, 9.975, 15.549], [0.654, 6.458, 15.599], [8.457, 9.78, 16.339], [10.202, 1.13, 17.875], [5.773, 9.358, 21.417], [9.243, 3.103, 17.042], [2.066, 9.949, 17.695], [8.557, 2.326, 18.547], [0.614, 2.37, 16.903], [0.256, 9.097, 16.36], [9.27, 5.927, 17.17], [4.072, 4.346, 19.45], [1.375, 4.252, 20.449], [3.439, 1.052, 19.545], [5.853, 9.045, 15.569], [5.34, 3.366, 17.059], [6.121, 5.927, 17.97], [0.291, 5.726, 16.867], [2.596, 8.036, 16.118], [2.237, 7.256, 13.142]]}, "structure_after_r2SCAN": {"cell_angstrom": [10.5, 10.5, 31.0], "elements": "O O O O Si Si O Si Si Si Si O O Si O O O O Si O O O Si O O O Si Si O Si Si Si Si O O O O Si O O O Si O Si O O O O Si O O O O O O Si Si O Si O O O O O Si O O O O Si O O Hf O O O O O O O O O O O O O O Hf O Hf O Hf O O Hf O O O O O Hf Hf O Hf O O O O O Hf O Hf Hf Hf O Hf O Hf O Hf O O O O O O Hf Hf Hf O Hf O O O Hf Hf Hf O O O O Hf Hf O O O P O W W O O P O P O O O O O O W W O O O O O O O O P O O", "tags": "111001101011111101001001001001000101011101111011100000110100111010100101112111121122211222112212121121212222222112221212121211122212112121121112111111111111111111111111111111", "positions_angstrom": [[1.731, 3.533, 11.111], [0.716, 3.954, 16.279], [0.39, 9.796, 12.255], [1.158, 9.436, 7.536], [10.282, 9.322, 8.342], [7.681, 6.767, 12.262], [2.125, 1.777, 15.633], [3.871, 9.848, 6.85], [1.315, 3.359, 12.686], [7.702, 5.45, 6.802], [3.574, 0.325, 9.705], [3.964, 6.716, 11.06], [1.282, 6.118, 11.026], [9.373, 9.304, 12.587], [5.029, 8.97, 13.064], [10.209, 3.604, 12.649], [6.388, 6.367, 6.602], [9.513, 8.893, 14.172], [8.786, 3.986, 9.195], [4.925, 8.612, 6.68], [10.279, 4.535, 9.503], [4.45, 1.598, 9.172], [5.206, 7.167, 7.363], [8.442, 0.116, 12.572], [5.641, 7.363, 8.928], [8.546, 9.056, 5.762], [5.559, 7.854, 14.109], [4.771, 2.083, 7.658], [7.656, 3.997, 6.067], [1.232, 4.758, 10.16], [1.164, 9.407, 5.924], [3.706, 4.853, 8.258], [9.131, 0.048, 6.165], [4.88, 4.952, 9.424], [3.899, 6.18, 7.323], [8.251, 3.544, 10.669], [9.299, 10.493, 7.795], [8.665, 3.787, 12.247], [6.03, 0.955, 12.464], [6.998, 7.331, 13.608], [9.624, 7.906, 7.882], [1.18, 9.769, 10.838], [4.62, 6.619, 14.395], [7.393, 1.14, 13.276], [4.352, 10.253, 10.986], [0.422, 7.996, 5.516], [2.036, 0.54, 10.28], [6.576, 6.45, 11.119], [5.271, 6.371, 10.166], [3.931, 3.467, 7.426], [6.352, 2.299, 7.526], [4.395, 0.877, 6.615], [0.125, 0.099, 5.458], [2.744, 9.601, 5.665], [7.062, 0.642, 14.819], [2.338, 0.949, 14.246], [9.46, 7.758, 6.246], [2.197, 8.542, 10.823], [7.792, 2.586, 6.872], [8.871, 6.288, 6.026], [8.354, 5.34, 12.598], [7.857, 2.682, 13.14], [8.76, 7.971, 11.877], [8.246, 1.367, 5.883], [4.772, -0.039, 12.516], [8.867, 2.793, 8.084], [1.488, 1.791, 13.158], [2.251, 5.004, 8.957], [7.91, 5.144, 8.407], [2.461, 7.118, 11.533], [3.472, 9.816, 8.438], [10.404, 9.479, 9.902], [1.718, 2.019, 20.202], [2.124, 9.92, 14.893], [1.436, 9.188, 25.372], [3.553, 5.102, 16.44], [0.887, 0.105, 20.271], [9.701, 5.342, 19.718], [5.653, 5.832, 20.986], [6.678, 5.689, 25.375], [5.79, 0.388, 19.493], [0.528, 2.145, 21.864], [1.75, 7.437, 23.555], [9.494, 9.192, 25.322], [9.49, 5.696, 25.33], [4.88, 0.276, 17.117], [3.175, 5.624, 21.708], [5.531, 0.44, 24.944], [4.281, 3.947, 23.362], [8.123, 5.693, 23.853], [7.719, 3.552, 18.897], [4.441, 7.403, 21.252], [4.281, 0.44, 23.357], [7.006, 3.942, 23.559], [8.132, 5.613, 18.568], [7.005, 0.441, 23.559], [8.042, 7.39, 19.602], [4.237, 5.7, 25.32], [8.357, 5.55, 21.805], [2.155, 4.362, 13.632], [5.535, 3.941, 24.947], [4.719, 0.736, 21.341], [7.005, 7.441, 23.562], [4.687, 4.152, 21.276], [1.754, 0.44, 23.555], [9.533, 0.441, 23.369], [9.492, 2.191, 25.324], [6.68, 9.191, 25.375], [1.751, 3.943, 23.549], [2.869, 9.189, 23.839], [4.238, 9.192, 25.312], [9.636, 0.737, 21.29], [2.14, 9.084, 19.674], [0.288, 0.439, 24.95], [9.532, 3.943, 23.37], [5.53, 7.44, 24.948], [10.249, 0.617, 15.213], [0.289, 3.94, 24.951], [8.384, 0.429, 19.616], [0.286, 7.438, 24.953], [3.107, 9.227, 21.525], [1.435, 5.686, 25.373], [8.65, 9.19, 21.564], [1.435, 2.193, 25.366], [7.312, 1.153, 17.382], [3.186, 2.099, 21.627], [9.906, 3.931, 21.342], [2.871, 5.691, 23.842], [8.121, 9.191, 23.851], [4.238, 2.192, 25.311], [1.557, 5.881, 20.053], [6.679, 2.191, 25.371], [5.682, 2.383, 21.386], [4.221, 9.051, 18.862], [8.123, 2.191, 23.85], [9.469, 7.11, 21.235], [2.87, 2.192, 23.837], [9.927, 2.405, 19.713], [8.457, 2.289, 21.79], [9.533, 7.438, 23.369], [0.456, 5.81, 21.775], [2.697, 6.05, 14.641], [7.278, 9.244, 19.941], [4.28, 7.439, 23.359], [3.745, 0.724, 13.515], [6.794, 9.11, 17.914], [4.585, -0.01, 18.596], [1.201, 5.744, 17.967], [4.735, 4.502, 17.62], [6.687, 10.125, 16.43], [1.675, 2.396, 18.111], [3.083, 7.186, 19.758], [1.938, 9.057, 16.182], [0.596, 7.814, 20.056], [9.789, 9.696, 15.45], [0.772, 6.195, 15.491], [8.546, 9.524, 16.309], [10.175, 0.864, 17.724], [5.782, 9.036, 21.255], [9.277, 2.85, 16.904], [2.1, 9.735, 17.53], [8.591, 2.028, 18.402], [0.628, 2.093, 16.738], [0.348, 8.801, 16.181], [9.365, 5.643, 17.008], [4.044, 4.113, 19.303], [1.365, 3.939, 20.318], [3.469, 0.794, 19.377], [5.906, 8.774, 15.452], [5.329, 3.048, 16.973], [6.171, 5.607, 17.814], [0.385, 5.426, 16.725], [2.707, 7.803, 16.01], [2.304, 7.226, 13.117]]}, "run_times": ["melt and quench of 2 cells with the learned potential PET-MAD, 64 runs (174 atoms): 2,220 to 6,675 s each on 4 vCPUs (AMD EPYC, Intel Xeon).", "r²SCAN relaxation, 128 runs (174 atoms): 137 to 687 s each on 16 vCPUs (AMD EPYC, Intel Xeon).", "HSE06 single point, 4 runs (174 atoms): 412 to 804 s each on 16 vCPUs (AMD EPYC, Intel Xeon)."]}